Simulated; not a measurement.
{"formula": "Sr4Nb2O9", "space_group": "P6_3/m", "property": "core-level shift in X-ray photoemission", "of": {"line": "Nb 3d", "reference": "niobium, in space group 229"}, "method": {"name": "r²SCAN without spin–orbit coupling, with a core electron taken out of one atom in a supercell of 120 atoms, and the valence electrons relaxed (ΔSCF). Our own script subtracts the reference crystal's result", "program": "VASP 6.6.1, with our DFT code and pydefect 0.10.1 for a charged supercell's images", "known_error": "In our tests on 16 lines of oxides with a gap, 11 shifts were 0.4 to 1.5 eV above the measured ones, by 1.1 on average, and the others, which were Ti's and those of the narrow-gap Bi₂O₂Se, were up to 0.8 below them."}, "notes": ["The hole leaves the supercell charged. The screening part includes a correction of +0.44 eV for its periodic images, with the electrons' permittivity of 3.3 to 3.7 that our DFT code gives in r²SCAN.", "Counted from the valence band's top, as the known error's measurements of such crystals are too, a shift tells as much of that top as of the atom's charge. Counted from the Fermi level, as most spectra are, the line would lie higher by up to that top's real distance from the conduction band. The top is r²SCAN's, whose error differs between kinds of state, so a small shift between two crystals with unlike tops may be the functional's.", "A positive shift is a higher binding energy than the reference's. The initial-state part is from the level's depth in the ground state, and the screening part is positive where the hole is screened less well than in the reference. Satellites, vibrations and surfaces are left out.", "The level's depth is from the crystal's own cell, and the screening part from two runs of the supercell with the same settings, with the hole and without. There the hole's atom is a species of its own, and the others may have softer PAW files.", "The reference was calculated at its measured structure.", "The remaining notes are on the crystal's structure and ground state.", "In a wide-gap oxide of Ti, V, Nb, Ta, Mo or W, the gap in r²SCAN is typically 0 to 15% below the measured edge of absorption, by our tests."], "structure": {"cell": {"a": 5.883, "c": 15.692}, "sites": [["Sr", "2a", 0, 0, 0.25], ["Sr", "2b", 0, 0, 0], ["Sr", "4f", "1/3", "2/3", 0.1389], ["Nb", "4f", "1/3", "2/3", 0.6542], ["O", "6h", 0.448, 0.0374, 0.25], ["O", "12i", 0.0826, 0.3501, 0.6032]], "relaxed_in": "r²SCAN", "starting_structure": "a calculated one from the Materials Project"}, "values": {"binding_energy_from_the_valence_band_top_eV": 204.44, "binding_energy_shift_eV": 2.14, "initial_state_part_eV": 0.02, "screening_part_eV": 2.12, "counted_from": "the valence band's top", "reference_counted_from": "the Fermi level"}, "ground_state": {"method": "r²SCAN", "program": "our DFT code", "energy_above_hull_meV_per_atom": 0, "magnetic_order": "none"}, "notes_on_the_results": {"notes": ["The remaining notes are on the crystal's structure and ground state.", "The crystal's relaxation began in space group P-1 with 30 atoms in the primitive cell, and ended within 0.03 Å of the higher symmetry of space group P6_3/m."]}, "run_times": {"this_property": ["Our DFT code, r²SCAN DFPT permittivity and Born charges with their ground state (30 atoms, 24 k-points, further k-points of its own for the field's response): 42 s on 16 vCPUs (AMD EPYC).", "pydefect, image-charge correction: 1 s on 4 vCPUs (Intel Xeon).", "Its runs, timed or not, include those on its reference."]}}